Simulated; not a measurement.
{"formula": "Mg3Au4Zn2", "space_group": "C2/m", "property": "Bader charges", "method": {"name": "r²SCAN, with Bader's analysis of the density", "program": "our DFT code", "known_error": "In our tests on over 100 crystals, our DFT code's and VASP's mean charges of an element differed by 0.01 e in the median, and by about 0.3 e at most, in perchlorates, where our DFT code's match a calculation with all the electrons."}, "notes": ["Sites are numbered by element in the order of the structure's list, and are given only where an element's atoms differ by 0.05 e or more.", "A Bader charge is not an oxidation state: in a salt it's usually smaller, and in an alloy it also counts how the atoms share the space.", "Our own script averages the atoms' charges, and gives any maximum of the density on a bond between two like atoms of a non-metal or metalloid to those atoms.", "Electrons between the atoms, as in an electride, count as an atom's unless the density has a maximum there.", "The values leave out spin–orbit coupling."], "structure": {"cell": {"a": 8.895, "b": 4.026, "c": 8.68, "beta": 102.74}, "sites": [["Mg", "2a", 0, 0, 0], ["Mg", "4i", 0.3405, 0, 0.4283], ["Au", "4i", 0.0283, 0, 0.3387], ["Au", "4i", 0.3332, 0, 0.1111], ["Zn", "4i", 0.3344, 0, 0.7885]], "relaxed_in": "r²SCAN", "starting_structure": "a calculated one from the Alexandria database"}, "values": {"mean_charges_e": {"Mg": 1.6, "Au": -1.3, "Zn": 0.2}, "charges_of_unlike_sites_e": {"Au1": -1.56, "Au2": -1.04}, "mean_basin_volumes_Å3": {"Mg": 5.8, "Au": 26.1, "Zn": 14.9}}, "ground_state": {"method": "r²SCAN", "program": "our DFT code", "energy_above_hull_meV_per_atom": 68, "magnetic_order": "none"}, "run_times": {"this_property": ["Our DFT code, r²SCAN single point with Bader charges (9 atoms, 576 k-points): 13 s on 16 vCPUs (AMD EPYC)."]}}